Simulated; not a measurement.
{"formula": "CsGdS4", "space_group": "P4/nbm", "property": "effective masses", "method": {"name": "r²SCAN+rVV10 without spin–orbit coupling or phonons, as the bare bands' conductivity masses, averaged over each edge's carriers at 300 K", "program": "The DFT code and BoltzTraP2 26.3.1", "known_error": "We have no test on magnets, whose masses depend strongly on the functional."}, "notes": ["A carrier's mass is the harmonic mean over directions.", "The distance to the next band is the least at one k-point, among the states within 0.1 eV of the edge.", "Spin–orbit coupling on its heavy atoms can change the masses markedly.", "The moments are held in their order, which a real crystal may have lost at 300 K. Another order, even of nearly the same energy, can halve or double a heavy mass.", "Values are capped at 50 mₑ. A heavier mass is only rough, and the interpolation's noise can make it far too light.", "Coordinates of k are in the reciprocal axes of the conventional cell.", "The remaining notes are on the crystal's structure and ground state.", "The gap in r²SCAN+rVV10 is typically 20 to 30% too narrow, by our tests.", "r²SCAN+rVV10 can choose the wrong magnetic order, or give one to a crystal that really has none."], "structure": {"origin_choice": 2, "cell": {"a": 5.98, "c": 8.596}, "sites": [["Cs", "2a", 0.25, 0.25, 0], ["Gd", "2b", 0.25, 0.25, 0.5], ["S", "8m", 0.1256, 0.8744, 0.3103]], "relaxed_in": "r²SCAN+rVV10", "starting_structure": "a calculated one, made by putting other elements into a structure from the Materials Project or the Crystallography Open Database and relaxing it with the learned potential PET-OMat"}, "values": {"electron_mass_mₑ": 0.72, "electron_masses_by_direction_mₑ": {"in the ab plane": 0.51, "along c": 4.2}, "electron_density_of_states_mass_mₑ": 2.7, "effective_density_of_conduction_states_at_300_K_per_cm3": 1.1e+20, "conduction_bottom_at": "near k = (0.29, 0.29, 0)", "distance_to_the_next_conduction_band_of_its_spin_eV": 0.23, "hole_mass_mₑ": 0.57, "hole_masses_by_direction_mₑ": {"in the ab plane": 0.38, "along c": "over 50"}, "hole_density_of_states_mass_mₑ": 1.4, "effective_density_of_valence_states_at_300_K_per_cm3": 4e+19, "valence_top_at": "Γ", "distance_to_the_next_valence_band_of_its_spin_eV": 0.66}, "ground_state": {"method": "r²SCAN+rVV10", "program": "dft", "energy_above_hull_meV_per_atom": 6, "magnetic_order": "antiferromagnetic"}, "notes_on_the_results": {"notes": ["Holes, whose edge lies at Γ: 0.38 mₑ in the ab plane and 300 along c, with a harmonic mean of 0.57. Their density-of-states mass, with all bands and valleys, is 1.37 mₑ. At the edge's own wavevector, the next band of its spin lies 0.78 eV lower. Among the states within 0.1 eV of the edge, that vertical distance falls to about 0.66 eV."]}, "run_times": {"this_property": ["r²SCAN+rVV10 single point with band energies, 7 runs (12 atoms, 150 k-points, spin-polarised): from 10 s (bands at 1 k-point) to 61 s (bands at 320 k-points) on 16 vCPUs, summing to 4.0 min.", "BoltzTraP2, band interpolation and Boltzmann transport (12 atoms, 10 bands, 622 irreducible k-points): 39 s on 4 vCPUs (AMD EPYC).", "Together these used 67 vCPU-minutes."]}}